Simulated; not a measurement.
{"formula": "Sr3Ca3Pd4", "space_group": "Amm2", "property": "electric field gradients and quadrupole couplings", "method": {"name": "r²SCAN", "program": "our DFT code", "known_error": "In our tests on 74 crystals, 83 quadrupole couplings of various elements lay typically 10% from the measured ones, and within 25% four times in five, though small ones can be far off."}, "notes": ["The gradients are for atoms at rest. Vzz is the tensor's principal value of largest size. A coupling is the size of eQVzz/h, for the isotope's tabulated quadrupole moment Q (Stone, IAEA, INDC(NDS)-0833, 2021). A site's number counts its element's sites in the structure's order."], "caution": "Some of these results are doubtful; see the notes after them.", "values": {"sites": {"Sr1": {"Vzz_1e21_V_per_m2": 6.16, "asymmetry": 0.26, "isotope": "87Sr", "quadrupole_coupling_size_MHz": 45.4, "highest_NQR_line_MHz": 7.53}, "Sr2": {"Vzz_1e21_V_per_m2": 5.44, "asymmetry": 0.35, "isotope": "87Sr", "quadrupole_coupling_size_MHz": 40.1, "highest_NQR_line_MHz": 6.62}, "Ca1": {"Vzz_1e21_V_per_m2": 2.76, "asymmetry": 0.19, "Vzz_axis": "along b", "isotope": "43Ca", "quadrupole_coupling_size_MHz": 2.72, "highest_NQR_line_MHz": 0.581}, "Ca2": {"Vzz_1e21_V_per_m2": 2.57, "asymmetry": 0.05, "Vzz_axis": "along c", "isotope": "43Ca", "quadrupole_coupling_size_MHz": 2.54, "highest_NQR_line_MHz": 0.543}, "Pd1": {"Vzz_1e21_V_per_m2": -6.65, "asymmetry": 0.87, "isotope": "105Pd", "quadrupole_coupling_size_MHz": 106, "highest_NQR_line_MHz": 28.7}, "Pd2": {"Vzz_1e21_V_per_m2": -7.09, "asymmetry": 0.37, "isotope": "105Pd", "quadrupole_coupling_size_MHz": 113, "highest_NQR_line_MHz": 33.1}, "Pd3": {"Vzz_1e21_V_per_m2": -7.81, "asymmetry": 0.76, "isotope": "105Pd", "quadrupole_coupling_size_MHz": 125, "highest_NQR_line_MHz": 34.3}}}, "structure": {"cell": {"a": 4.276, "b": 11.335, "c": 11.378}, "sites": [["Sr", "2a", 0, 0, 0], ["Sr", "4e", 0.5, 0.2475, 0.4066], ["Ca", "2a", 0, 0, 0.3172], ["Ca", "4d", 0, 0.1565, 0.6567], ["Pd", "2b", 0.5, 0, 0.5306], ["Pd", "2b", 0.5, 0, 0.7747], ["Pd", "4e", 0.5, 0.126, 0.1634]], "relaxed_in": "r²SCAN", "starting_structure": "a calculated one from the Alexandria database"}, "ground_state": {"method": "r²SCAN", "program": "our DFT code", "energy_above_hull_meV_per_atom": 64, "magnetic_order": "none"}, "notes_on_the_results": {"notes": ["The gradient at Pd1, Pd2 and Pd3 is what is left of large parts that cancel. In our repeats of gradients over 0.3 × 10²¹ V/m² that passed our other checks, our DFT code's and VASP's sizes differed by over a quarter at 3 of 36 sites of Pd and 12 of 55 of Pt.", "At Sr1, Sr2, Pd1, Pd2 and Pd3, a coarser mesh of k-points may change the gradient by up to a quarter, or by 0.04 × 10²¹ V/m² where it is small.", "Where the asymmetry is near 1, Vzz's sign and axis say little."]}, "run_times": {"this_property": ["Our DFT code, r²SCAN single point with electric field gradients, 2 runs (10 atoms): 22 s (640 k-points) and 42 s (1,400 k-points) on 16 vCPUs (AMD EPYC)."]}}